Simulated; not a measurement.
{"formula": "Al2SnO5", "space_group": "Cmcm", "property": "infrared spectrum", "method": {"name": "r²SCAN, from the harmonic vibrations at Γ and the Born charges", "program": "dft", "known_error": "In our tests of r²SCAN on 200 measured infrared and Raman lines of 41 crystals, half of the frequencies were within 1.6% and nine in ten within 7%, soft ones worst, but no intensity was compared with a measurement."}, "notes": ["By symmetry, the optical modes are 8Ag + 5B1g + 3B2g + 8B3g, seen in Raman spectra alone; 7B1u + 7B2u + 4B3u, seen in infrared spectra alone; and 3Au, seen in neither.", "Only a few kinds of bond are examined in naming a mode's motion, so it may also stretch others.", "The lines are at their harmonic, transverse frequencies. Stability away from Γ wasn't calculated. Intensities are areas, averaged over directions and for a mole of the formula as it's written. A relative one has the largest as 100, and is null where symmetry forbids the line. Brackets give the direction of the field that is absorbed. Only the main shares of the kinetic energy are given.", "The values leave out spin–orbit coupling.", "The remaining notes are on the crystal's structure and ground state.", "The gap in r²SCAN is typically 20 to 30% too narrow, by our tests."], "values": {"infrared_active_lines": 18, "strongest_line_cm-1": 566, "its_intensity_km_per_mol": 1564, "total_intensity_km_per_mol": 6122, "highest_polar_longitudinal_frequency_cm-1": 917, "lines": [{"frequency_cm-1": 125, "symmetry": "B1u (∥ c)", "relative_intensity": 31, "raman_active": false, "kinetic_energy": "O 71%, Al 28%", "motion": "stretches Al–O"}, {"frequency_cm-1": 127, "symmetry": "B1g", "relative_intensity": null, "raman_active": true, "kinetic_energy": "Sn 89%"}, {"frequency_cm-1": 146, "symmetry": "Ag", "relative_intensity": null, "raman_active": true, "kinetic_energy": "Sn 78%, O 17%"}, {"frequency_cm-1": 161, "symmetry": "Au", "relative_intensity": null, "raman_active": false, "kinetic_energy": "O 61%, Al 39%"}, {"frequency_cm-1": 185, "symmetry": "B3g", "relative_intensity": null, "raman_active": true, "kinetic_energy": "Sn 73%, O 21%"}, {"frequency_cm-1": 191, "symmetry": "B2g", "relative_intensity": null, "raman_active": true, "kinetic_energy": "O 99%"}, {"frequency_cm-1": 200, "symmetry": "B1u (∥ c)", "relative_intensity": 38, "raman_active": false, "kinetic_energy": "O 59%, Al 25%, Sn 15%"}, {"frequency_cm-1": 201, "symmetry": "B3u (∥ a)", "relative_intensity": 4, "raman_active": false, "kinetic_energy": "Sn 45%, O 34%, Al 21%"}, {"frequency_cm-1": 218, "symmetry": "B1g", "relative_intensity": null, "raman_active": true, "kinetic_energy": "O 99%"}, {"frequency_cm-1": 238, "symmetry": "B2u (∥ b)", "relative_intensity": 0, "raman_active": false, "kinetic_energy": "Al 48%, O 36%, Sn 16%"}, {"frequency_cm-1": 271, "symmetry": "B3g", "relative_intensity": null, "raman_active": true, "kinetic_energy": "Al 62%, O 38%"}, {"frequency_cm-1": 288, "symmetry": "Ag", "relative_intensity": null, "raman_active": true, "kinetic_energy": "Al 69%, O 25%"}, {"frequency_cm-1": 299, "symmetry": "B2u (∥ b)", "relative_intensity": 2, "raman_active": false, "kinetic_energy": "O 68%, Al 17%"}, {"frequency_cm-1": 324, "symmetry": "Au", "relative_intensity": null, "raman_active": false, "kinetic_energy": "O 63%, Al 37%"}, {"frequency_cm-1": 329, "symmetry": "B3u (∥ a)", "relative_intensity": 12, "raman_active": false, "kinetic_energy": "O 69%, Al 29%"}, {"frequency_cm-1": 334, "symmetry": "B1g", "relative_intensity": null, "raman_active": true, "kinetic_energy": "Al 87%"}, {"frequency_cm-1": 335, "symmetry": "B2g", "relative_intensity": null, "raman_active": true, "kinetic_energy": "Al 92%"}, {"frequency_cm-1": 337, "symmetry": "B1u (∥ c)", "relative_intensity": 2, "raman_active": false, "kinetic_energy": "O 51%, Al 29%, Sn 20%", "motion": "stretches Al–O"}, {"frequency_cm-1": 394, "symmetry": "B2u (∥ b)", "relative_intensity": 0, "raman_active": false, "kinetic_energy": "O 52%, Al 30%, Sn 18%"}, {"frequency_cm-1": 394, "symmetry": "Ag", "relative_intensity": null, "raman_active": true, "kinetic_energy": "O 89%"}, {"frequency_cm-1": 402, "symmetry": "B3g", "relative_intensity": null, "raman_active": true, "kinetic_energy": "O 88%"}, {"frequency_cm-1": 422, "symmetry": "B3g", "relative_intensity": null, "raman_active": true, "kinetic_energy": "O 58%, Al 33%", "motion": "stretches Al–O"}, {"frequency_cm-1": 425, "symmetry": "B1u (∥ c)", "relative_intensity": 1, "raman_active": false, "kinetic_energy": "Al 50%, O 37%", "motion": "stretches Al–O"}, {"frequency_cm-1": 429, "symmetry": "Ag", "relative_intensity": null, "raman_active": true, "kinetic_energy": "O 87%"}, {"frequency_cm-1": 448, "symmetry": "B2u (∥ b)", "relative_intensity": 60, "raman_active": false, "kinetic_energy": "O 68%, Al 30%", "motion": "stretches Al–O"}, {"frequency_cm-1": 487, "symmetry": "B3g", "relative_intensity": null, "raman_active": true, "kinetic_energy": "O 74%, Al 23%"}, {"frequency_cm-1": 513, "symmetry": "Ag", "relative_intensity": null, "raman_active": true, "kinetic_energy": "O 75%, Al 24%"}, {"frequency_cm-1": 525, "symmetry": "B3g", "relative_intensity": null, "raman_active": true, "kinetic_energy": "Al 61%, O 39%"}, {"frequency_cm-1": 537, "symmetry": "B1u (∥ c)", "relative_intensity": 3, "raman_active": false, "kinetic_energy": "O 94%"}, {"frequency_cm-1": 539, "symmetry": "Ag", "relative_intensity": null, "raman_active": true, "kinetic_energy": "Al 67%, O 29%"}, {"frequency_cm-1": 550, "symmetry": "B2u (∥ b)", "relative_intensity": 21, "raman_active": false, "kinetic_energy": "O 90%"}, {"frequency_cm-1": 566, "symmetry": "B3u (∥ a)", "relative_intensity": 100, "raman_active": false, "kinetic_energy": "O 70%, Al 28%", "motion": "stretches Al–O"}, {"frequency_cm-1": 569, "symmetry": "B1u (∥ c)", "relative_intensity": 51, "raman_active": false, "kinetic_energy": "O 65%, Al 34%", "motion": "stretches Al–O"}, {"frequency_cm-1": 591, "symmetry": "Au", "relative_intensity": null, "raman_active": false, "kinetic_energy": "O 76%, Al 24%", "motion": "stretches Al–O"}, {"frequency_cm-1": 600, "symmetry": "B3g", "relative_intensity": null, "raman_active": true, "kinetic_energy": "O 87%", "motion": "stretches Al–O"}, {"frequency_cm-1": 629, "symmetry": "Ag", "relative_intensity": null, "raman_active": true, "kinetic_energy": "O 83%, Al 17%", "motion": "stretches Al–O"}, {"frequency_cm-1": 648, "symmetry": "B1g", "relative_intensity": null, "raman_active": true, "kinetic_energy": "O 89%", "motion": "stretches Al–O"}, {"frequency_cm-1": 699, "symmetry": "B2g", "relative_intensity": null, "raman_active": true, "kinetic_energy": "O 93%", "motion": "stretches Al–O"}, {"frequency_cm-1": 700, "symmetry": "B2u (∥ b)", "relative_intensity": 22, "raman_active": false, "kinetic_energy": "O 74%, Al 26%", "motion": "stretches Al–O"}, {"frequency_cm-1": 733, "symmetry": "B3u (∥ a)", "relative_intensity": 6, "raman_active": false, "kinetic_energy": "O 95%"}, {"frequency_cm-1": 753, "symmetry": "B1u (∥ c)", "relative_intensity": 17, "raman_active": false, "kinetic_energy": "O 90%", "motion": "stretches Al–O"}, {"frequency_cm-1": 755, "symmetry": "B1g", "relative_intensity": null, "raman_active": true, "kinetic_energy": "O 96%"}, {"frequency_cm-1": 832, "symmetry": "B2u (∥ b)", "relative_intensity": 22, "raman_active": false, "kinetic_energy": "O 80%, Al 19%", "motion": "stretches Al–O"}, {"frequency_cm-1": 878, "symmetry": "B3g", "relative_intensity": null, "raman_active": true, "kinetic_energy": "O 94%", "motion": "stretches Al–O"}, {"frequency_cm-1": 880, "symmetry": "Ag", "relative_intensity": null, "raman_active": true, "kinetic_energy": "O 96%", "motion": "stretches Al–O"}]}, "structure": {"cell": {"a": 3.637, "b": 9.571, "c": 10.057}, "sites": [["Al", "8f", 0, 0.1361, 0.0528], ["Sn", "4c", 0, 0.8133, 0.25], ["O", "4c", 0, 0.2226, 0.25], ["O", "8f", 0, 0.0435, 0.6097], ["O", "8f", 0, 0.3102, 0.5659]], "relaxed_in": "r²SCAN", "starting_structure": "a calculated one from the Alexandria database"}, "ground_state": {"method": "r²SCAN", "program": "dft", "energy_above_hull_meV_per_atom": 98, "magnetic_order": "none"}, "notes_on_the_results": {"notes": ["The Born charges, as means over directions and each element's atoms, are 3.01 for Al, 3.89 for Sn and −1.98 for O. A line's dipole needn't follow from the mean Born charges, since their principal values run from −2.63 to −1.20 for O."]}, "run_times": {"this_property": ["r²SCAN DFPT Γ-point phonons, permittivity and Born charges with their ground state (16 atoms, 80 k-points, further k-points of its own for the field's response): 5 s on one H100 GPU."]}}